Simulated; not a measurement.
{"series": "Al(CH2CHCH2)(C2H5)2* → Al(CH2CHCH2)(C2H5)* + C2H5*, on the clean faces of conductors", "what_changes": "the face", "about": "These values are gathered from the members' own records, and the series may have further members that aren't given here. A pair of members is compared in the methods that have both. The methods disagree on it if two put it in opposite orders, each by more than any stated margin, and it's otherwise too close to tell if one is within that margin. Signs are counted likewise. A percentage is null where the mean size is within the margin. Agreement between methods doesn't show that they're right.", "quantities": [{"quantity": "the reaction's energy, in eV", "methods_and_checks": ["Plane-wave PAW DFT. rev-vdW-DF2 made the structures and vibrations, from starts that learned potentials proposed, and r²SCAN+rVV10, optB88-vdW and RPBE are single points on those structures. optB88-vdW is close kin to rev-vdW-DF2, so their agreement shows little, and RPBE has no dispersion, so it binds large fragments too weakly. A star marks what is adsorbed. Each fragment is alone in its cell on a clean face, where a film that grows is crowded and rough. Energies are electronic, with no zero-point energy unless they say so. Against 9 binding energies of H, O and small molecules on Ru, Rh and Ir, derived from measurements, the mean absolute error was 0.33 eV (29% of the mean size) in rev-vdW-DF2, 0.49 (43%) in r²SCAN+rVV10, 0.33 (29%) in optB88-vdW and 0.29 (25%) in RPBE. In rev-vdW-DF2, all of them were too strong. RPBE's error is mostly that of NH₃ and two alkanes, which it binds too weakly or not at all. In rev-vdW-DF2, 7 differences between them of over 0.2 eV (0.61 on average) were 25% off, and 100% had the right sign. So rev-vdW-DF2 missed our pass mark (0.2 eV and 25%, with differences under 50% off and 85% right in sign). Trends between faces are barely tested. No measured case had a halogen, a precursor or a large ligand, or was on Mo or a compound. In all 26 whole reactions that were checked against tabulated enthalpies (of metal halides, carbonyls and RuO₄), all four methods put the way from the gaseous precursor to the film too far uphill, by a mean 1.6 to 1.9 eV a molecule (47% to 57% of the mean size). Their spread doesn't show this error, and how it's shared among the steps is unknown."], "members": [{"member": "CoAl(110)", "note": "Al(CH2CHCH2)(C2H5)2* is 0.28 eV higher in rev-vdW-DF2 in the lowest pose found with no bond past the usual limit.", "rev-vdW-DF2": -0.36, "r²SCAN+rVV10": -0.61, "optB88-vdW": -0.18, "RPBE": -0.25}, {"member": "IrAl(110)", "rev-vdW-DF2": -0.3, "r²SCAN+rVV10": -0.27, "optB88-vdW": -0.3, "RPBE": -0.47}, {"member": "NiAl(100)", "rev-vdW-DF2": -0.71, "r²SCAN+rVV10": -0.76, "optB88-vdW": -0.66, "RPBE": -1.01}, {"member": "NiAl(110)", "rev-vdW-DF2": 0.1, "r²SCAN+rVV10": 0.24, "optB88-vdW": 0.03, "RPBE": -0.21}, {"member": "Ni₂Al₃(10-11)", "rev-vdW-DF2": -0.54, "r²SCAN+rVV10": -0.58, "RPBE": -0.66}, {"member": "RhAl(110)", "rev-vdW-DF2": -0.2, "r²SCAN+rVV10": -0.15, "optB88-vdW": -0.16, "RPBE": -0.41}]}, {"quantity": "the barrier, as the rise from the reactants to the highest of them, the top and the products, in eV", "methods_and_checks": ["Plane-wave PAW DFT. rev-vdW-DF2 made the structures and vibrations, from starts that learned potentials proposed, and r²SCAN+rVV10, optB88-vdW and RPBE are single points on those structures. optB88-vdW is close kin to rev-vdW-DF2, so their agreement shows little, and RPBE has no dispersion, so it binds large fragments too weakly. A star marks what is adsorbed. Each fragment is alone in its cell on a clean face, where a film that grows is crowded and rough. Energies are electronic, with no zero-point energy unless they say so. Against 15 barriers of small molecules on Ru, Rh, Ir and NiAl, derived from measurements (three are those of functionals that match molecular beams, one of them RPBE), the mean absolute error was 0.41 eV (46% of the mean size) in rev-vdW-DF2, 0.50 (55%) in r²SCAN+rVV10, 0.35 (39%) in optB88-vdW and 0.16 (18%) in RPBE. On average rev-vdW-DF2 put the 7 from the gas 0.56 eV (77%) too low, the 5 splittings on the surface 0.29 eV (31%) too low and the 3 recombinations 0.28 eV (22%) too high. In rev-vdW-DF2, 29 differences between them of over 0.2 eV (0.87 on average) were 58% off, and 86% had the right sign. So rev-vdW-DF2 missed our pass mark (0.2 eV and 25%, with differences under 50% off and 85% right in sign). RPBE met it. Trends between faces are barely tested. No measured case had a halogen, a precursor or a large ligand, or was on Mo or a silicide. In all 26 whole reactions that were checked against tabulated enthalpies (of metal halides, carbonyls and RuO₄), all four methods put the way from the gaseous precursor to the film too far uphill, by a mean 1.6 to 1.9 eV a molecule (47% to 57% of the mean size). Their spread doesn't show this error, and how it's shared among the steps is unknown."], "members": [{"member": "CoAl(110)", "note": "Al(CH2CHCH2)(C2H5)2* is 0.28 eV higher in rev-vdW-DF2 in the lowest pose found with no bond past the usual limit. ", "rev-vdW-DF2": 0.34, "r²SCAN+rVV10": 0.13, "optB88-vdW": 0.47, "RPBE": 0.72}, {"member": "IrAl(110)", "rev-vdW-DF2": 0.09, "r²SCAN+rVV10": 0.14, "optB88-vdW": 0.04, "RPBE": 0.08}, {"member": "NiAl(100)", "r²SCAN+rVV10": 0.56, "optB88-vdW": 0.55, "RPBE": 0.49}, {"member": "NiAl(110)", "rev-vdW-DF2": 0.37, "r²SCAN+rVV10": 0.39, "optB88-vdW": 0.37, "RPBE": 0.42}, {"member": "Ni₂Al₃(10-11)", "rev-vdW-DF2": 0.26, "r²SCAN+rVV10": 0.26, "optB88-vdW": 0.3, "RPBE": 0.33}, {"member": "RhAl(110)", "rev-vdW-DF2": 0.18, "r²SCAN+rVV10": 0.26, "optB88-vdW": 0.11, "RPBE": 0.07}]}]}